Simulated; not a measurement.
{"material": "amorphous B₅₁Mg₂₆Si₁₃Ca₁₀ oxide", "family": "silicate glasses and oxynitrides", "design": {"base": "B", "second": "Si", "second_percent": 13, "third": "Mg", "third_percent": 26, "fourth": "Ca", "fourth_percent": 10, "nitrogen": 0}, "nominal_atomic_percent": {"B": 21.38, "Ca": 4.19, "Mg": 10.9, "O": 58.07, "Si": 5.45}, "method": "One cell of this glass, which learned potentials quenched from the melt and DFT then relaxed. One cell's values scatter about the glass's. Springs kept the hot anions from pairing. So fast a quench leaves more disorder than a real glass has, and the composition may really crystallise or unmix. VASP then calculated the cells in r²SCAN+rVV10 at one k-point, without spin. A learned potential proposes how the ions follow a strain or a field, and directions in which it slides are pinned. That can leave one cell's modulus a fifth too high. The moduli are Voigt's averages, an upper bound. Neighbours are counted within 1.32 times the cation's usual distance to its three nearest anions, and their means are over the cations. The mean bond length averages each kind of bond's median. The formation energy is from the elements' crystals and molecules, with no correction. The electrons' responses are plain r²SCAN's. The spectrum is of independent electrons on a finer mesh, with the empty bands raised by HSE06's shift. Tauc's line is fitted where α is 30,000 to 200,000 per cm, and no gap is given where it ends well below the cells' lowest transitions. The index is at 633 nm, from ε∞ in a finite field, with that spectrum's dispersion.", "check_against_measurements": {"summary": "Against measurements on dense films and bulk glasses of oxides and oxynitrides, this method's mean error, and its root-mean-square error in a change, were: density 1% low and 5% (45 cases); Young's modulus 18% low and 21% (29 cases); index 1% high and 3% (34 cases); dielectric constant κ 3% low and 37% (76 cases); Tauc gap 13% low and 23% (31 cases, and 1 with no value). Over amorphous materials of all sorts, they were 1% high and 2% for 50 bond lengths, and 1% high and 13% for 53 coordination numbers. No formation energy or thermal conductivity was compared.", "properties": {"density": {"bar": "met", "least_change_taken_as_resolved": "12%"}, "Young's modulus": {"bar": "missed, with an error in a change of 21% (23% among films), against a bar of 11% and 64% for predicting no change", "least_change_taken_as_resolved": "26%"}, "refractive index": {"bar": "missed, with an error in a change of 4.1% among films, against a bar of 3.5% and 19% for predicting no change", "least_change_taken_as_resolved": "7%"}, "dielectric constant κ": {"bar": "missed, with an error in a change of 37% (45% among films), against a bar of 15% and 90% for predicting no change", "least_change_taken_as_resolved": "57%"}, "Tauc gap": {"bar": "missed, with an error in a change of 23%, against a bar of 9% and 39% for predicting no change", "least_change_taken_as_resolved": "26%"}, "mean bond length": {"bar": "missed, with an error in a change of 2.7% among films, against a bar of 2% and 22% for predicting no change", "least_change_taken_as_resolved": "4%"}, "mean coordination number": {"bar": "missed, with an error in a change of 13% (15% among films), against a bar of 10% and 69% for predicting no change", "least_change_taken_as_resolved": "17%"}}}, "atoms_in_the_cell": {"B": 22, "Ca": 4, "Mg": 11, "O": 60, "Si": 6}, "density_g_per_cm3": 2.472, "youngs_modulus_gpa": 46.029, "mean_coordination": 3.907, "mean_bond_length_angstrom": 1.771, "formation_energy_ev_per_atom": -2.779, "static_dielectric_constant": 6.452, "refractive_index": 1.573, "tauc_gap_ev": 6.69, "bulk_modulus_gpa": 46.823, "shear_modulus_gpa": 17.224, "electronic_dielectric_constant": 2.442, "hse06_gap_between_levels_at_gamma_ev": 6.197, "failures": [], "structure_from_the_learned_potential": {"cubic_cell_side_angstrom": 10.688, "positions_angstrom": {"B": [[1.667, 1.051, 7.473], [5.795, 7.599, 10.145], [5.01, 4.566, 9.651], [3.396, 7.965, 10.43], [7.224, 4.712, 4.301], [4.402, 6.991, 5.491], [1.146, 0.156, 2.187], [3.685, 0.422, 1.904], [0.88, 3.568, 9.956], [4.369, 5.375, 7.432], [7.727, 8.134, 0.802], [7.474, 0.573, 9.41], [1.92, 6.545, 2.718], [5.416, 1.378, 4.611], [8.512, 8.848, 4.121], [9.205, 6.373, 1.945], [6.939, 2.661, 3.025], [6.709, 7.229, 3.799], [6.007, 9.436, 8.4], [1.431, 7.332, 8.985], [5.79, 2.098, 8.369], [10.202, 8.502, 7.993]], "Ca": [[3.434, 8.772, 3.41], [3.041, 4.008, 4.082], [8.015, 3.656, 0.241], [9.116, 0.318, 1.498]], "Mg": [[2.295, 0.193, 10.373], [6.438, 9.74, 2.515], [10.061, 0.661, 8.587], [10.188, 10.409, 5.677], [0.071, 4.215, 2.0], [4.945, 2.822, 1.028], [2.872, 5.092, 0.764], [7.974, 2.264, 5.892], [6.876, 4.429, 7.363], [4.802, 6.095, 2.579], [2.507, 1.176, 5.169]], "O": [[6.345, 2.502, 7.202], [6.971, 7.243, 0.068], [6.626, 2.011, 4.224], [5.712, 0.121, 5.132], [3.624, 1.306, 0.888], [9.9, 2.531, 2.473], [5.113, 9.926, 7.477], [5.722, 8.227, 8.941], [5.894, 4.197, 10.554], [5.904, 7.816, 2.884], [5.377, 5.176, 8.4], [1.388, 6.389, 7.987], [2.376, 7.11, 9.956], [10.216, 3.308, 9.725], [1.263, 7.622, 3.375], [0.556, 8.399, 8.956], [1.273, 4.0, 0.465], [3.663, 4.369, 9.746], [2.468, 0.047, 2.585], [2.656, 1.988, 7.135], [0.243, 0.26, 3.249], [2.991, 6.885, 1.962], [4.234, 1.986, 4.517], [3.292, 9.257, 10.55], [0.386, 6.386, 5.507], [0.727, 0.144, 0.926], [8.68, 0.768, 9.987], [1.286, 2.495, 4.202], [9.3, 5.288, 1.196], [4.484, 2.331, 8.732], [9.661, 6.283, 3.286], [6.485, 5.866, 3.975], [4.606, 7.229, 0.036], [4.952, 8.267, 5.329], [7.149, 10.095, 8.748], [6.767, 2.138, 1.803], [3.86, 6.331, 4.467], [9.779, 9.683, 7.531], [7.459, 9.442, 0.888], [6.538, 1.584, 9.43], [4.723, 10.455, 2.434], [4.158, 4.307, 2.112], [4.551, 6.522, 6.768], [8.143, 9.934, 3.487], [7.721, 7.79, 4.507], [1.652, 3.354, 8.863], [7.548, 4.336, 5.538], [1.348, 0.717, 8.757], [10.308, 4.612, 7.262], [9.278, 2.18, 7.509], [9.699, 7.298, 7.509], [1.04, 0.537, 6.399], [8.761, 7.625, 1.591], [3.498, 4.389, 7.121], [7.429, 3.946, 3.167], [1.488, 5.28, 2.835], [3.222, 10.048, 5.407], [8.165, 4.321, 8.715], [9.868, 8.657, 4.586], [9.469, 1.44, 4.912]], "Si": [[9.5, 3.587, 8.247], [10.602, 7.211, 4.215], [3.153, 3.197, 8.256], [10.556, 1.836, 3.782], [4.696, 9.791, 5.922], [0.061, 6.132, 7.074]]}}, "structure_relaxed_by_dft": {"cubic_cell_side_angstrom": 10.641, "positions_angstrom": {"B": [[1.685, 1.033, 7.372], [5.804, 7.498, 10.118], [5.004, 4.581, 9.583], [3.406, 7.893, 10.451], [7.206, 4.709, 4.275], [4.314, 7.013, 5.511], [1.165, 0.16, 2.154], [3.692, 0.458, 1.927], [0.903, 3.519, 9.906], [4.272, 5.42, 7.418], [7.744, 8.05, 0.743], [7.456, 0.538, 9.353], [1.908, 6.557, 2.718], [5.364, 1.401, 4.594], [8.447, 8.834, 4.116], [9.229, 6.361, 1.934], [6.899, 2.666, 2.996], [6.653, 7.226, 3.802], [5.976, 9.37, 8.379], [1.412, 7.257, 9.032], [5.756, 2.059, 8.342], [10.156, 8.443, 8.023]], "Ca": [[3.448, 8.749, 3.411], [3.023, 4.02, 4.058], [8.011, 3.631, 0.28], [9.135, 0.207, 1.433]], "Mg": [[2.374, 0.191, 10.282], [6.417, 9.695, 2.403], [10.072, 0.653, 8.588], [10.075, 10.382, 5.708], [0.119, 4.134, 2.007], [4.913, 2.843, 0.993], [2.856, 5.113, 0.724], [7.901, 2.251, 5.864], [6.839, 4.422, 7.337], [4.799, 6.088, 2.541], [2.452, 1.156, 5.038]], "O": [[6.309, 2.495, 7.183], [6.986, 7.11, 0.067], [6.572, 2.03, 4.201], [5.669, 0.183, 5.2], [3.626, 1.309, 0.882], [9.787, 2.476, 2.379], [5.032, 9.861, 7.506], [5.718, 8.163, 8.939], [5.896, 4.183, 10.465], [5.869, 7.811, 2.86], [5.343, 5.223, 8.33], [1.352, 6.301, 8.044], [2.365, 7.031, 10.005], [10.188, 3.252, 9.677], [1.259, 7.635, 3.392], [0.549, 8.333, 8.998], [1.305, 3.944, 0.463], [3.659, 4.357, 9.675], [2.471, 0.096, 2.618], [2.655, 1.987, 7.021], [0.221, 0.248, 3.184], [2.99, 6.898, 1.976], [4.176, 1.993, 4.446], [3.331, 9.191, 10.533], [0.399, 6.41, 5.534], [0.797, 0.123, 0.876], [8.66, 0.739, 9.936], [1.22, 2.513, 4.087], [9.339, 5.259, 1.209], [4.439, 2.268, 8.693], [9.6, 6.314, 3.303], [6.458, 5.854, 3.943], [4.616, 7.139, 0.078], [4.949, 8.252, 5.333], [7.138, 10.029, 8.656], [6.694, 2.151, 1.777], [3.854, 6.323, 4.461], [9.76, 9.63, 7.55], [7.418, 9.353, 0.789], [6.5, 1.533, 9.397], [4.728, 10.454, 2.472], [4.135, 4.32, 2.076], [4.272, 6.62, 6.825], [8.088, 9.886, 3.415], [7.648, 7.794, 4.535], [1.658, 3.311, 8.798], [7.515, 4.333, 5.52], [1.412, 0.68, 8.667], [10.246, 4.555, 7.204], [9.231, 2.115, 7.471], [9.634, 7.239, 7.544], [1.019, 0.543, 6.306], [8.821, 7.614, 1.512], [3.495, 4.367, 7.058], [7.43, 3.94, 3.142], [1.467, 5.293, 2.823], [3.188, 10.004, 5.394], [8.127, 4.269, 8.686], [9.8, 8.661, 4.608], [9.381, 1.431, 4.862]], "Si": [[9.454, 3.527, 8.205], [10.554, 7.225, 4.237], [3.147, 3.159, 8.173], [10.444, 1.811, 3.708], [4.659, 9.77, 5.938], [0.048, 6.084, 7.084]]}}, "run_times": ["melt and quench on the learned potential PET-MAD-S 1.6 (with VASP's single points, to correct its pressure), 6 runs (97 to 103 atoms): 6,260 to 6,596 s each on 4 vCPUs (AMD EPYC).", "r²SCAN+rVV10 relaxation in VASP, 6 runs (97 to 103 atoms): 326 to 1,444 s each on 16 vCPUs (AMD EPYC).", "r²SCAN response to a field in VASP, 4 runs (97 to 103 atoms): 1,024 to 1,287 s each on 16 vCPUs (AMD EPYC).", "r²SCAN+rVV10 force constants in VASP, 4 runs (97 to 103 atoms): 384 to 734 s each on 16 vCPUs (AMD EPYC, Intel Xeon).", "r²SCAN+rVV10 elastic constants in VASP, 6 runs (97 to 103 atoms): 910 to 1,057 s each on 16 vCPUs (AMD EPYC).", "HSE06 levels in VASP, 4 runs (97 to 103 atoms): 72 to 150 s each on 16 vCPUs (AMD EPYC).", "r²SCAN optical spectrum in VASP, 4 runs (97 to 103 atoms): 528 to 670 s each on 16 vCPUs (AMD EPYC).", "r²SCAN response to a field in VASP (again, by damped steps, as the Born charges had missed their sum rule) (100 atoms): 1,325 s on 16 vCPUs (AMD EPYC)."]}